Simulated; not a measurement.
{"formula": "Sr3Fe2GaO9", "space_group": "P-3m1", "property": "optical response and colour of a metal", "method": {"name": "r²SCAN+U (U = 2.5 eV on Fe)", "program": "dft", "known_error": "In our tests on 21 metals, its reflectance near 633 nm missed the measured one by 4 percentage points in the median, but by 19 to 28 in copper, TiN and AuAl₂, and in an earlier test by 38 in VN."}, "notes": ["The spectrum is that of independent particles, without local fields or spin–orbit coupling. The free electrons' damping isn't calculated, but taken as 0.1 eV. The transitions between bands are smeared by 0.1 eV, and their lifetimes, which would smooth peaks and dips, are left out.", "A reflectance is a flat surface's at normal incidence, and the colour is that of its mirror reflection in daylight. They and ε are means over polarisations. The film is free-standing and has that mean ε, and the sunlight is AM1.5G. The sphere is far smaller than the wavelength, and a value for a range is a mean over photon energy. The dip is the lowest clear local minimum from 390 to 750 nm, and its place is only rough.", "These are the figures of the magnetic order that is given, and can change much with that order. The plasma energy and colour can be far off if the moments are false.", "The lowest plasmon is taken as the first energy at which ε₁ rises through zero with an ε₂ under 2, or under 5 if that zero is sharp. The strongest peak of energy loss can lie far higher.", "The remaining notes are on the crystal's structure and ground state.", "r²SCAN+U can choose the wrong magnetic order, or give one to a crystal that really has none."], "caution": "The crystal's structure or ground state is in some doubt; see the notes after the results.", "structure": {"cell": {"a": 5.437, "c": 6.669}, "sites": [["Sr", "1a", 0, 0, 0], ["Sr", "2d", "1/3", "2/3", 0.3322], ["Fe", "2d", "1/3", "2/3", 0.8307], ["Ga", "1b", 0, 0, 0.5], ["O", "3e", 0.5, 0, 0], ["O", "6i", 0.1689, 0.8311, 0.6712]], "relaxed_in": "r²SCAN+U (U = 2.5 eV on Fe)", "starting_structure": "a calculated one from the Alexandria database"}, "values": {"unscreened_plasma_energy_of_free_electrons_eV": 1.77, "least_unscreened_plasma_energy_over_polarisations_eV": 1.51, "polarisation_of_plasmon_and_onset": "across c", "lowest_plasmon_eV": 4.28, "interband_onset_eV": null, "width_of_clear_window_above_plasmon_eV": 0.0, "reflectance_percent": {"450 nm": 26, "550 nm": 19, "633 nm": 21, "650 nm": 21}, "permittivity_at_633_nm": {"ε1": 2.6, "ε2": 4.2}, "dip_in_reflectance": {"wavelength_nm": 550, "reflectance_percent": 19}, "interband_ε2": {"0.5 eV": 30, "0.75 eV": 16, "1 eV": 9.5, "1.25 eV": 7.4, "1.5 eV": 6.8, "2 eV": 4.3, "3 eV": 7.0, "5 eV": 0.97}, "colour_CIELAB": {"L*": 53, "a*": 5, "b*": -8, "C*": 10}, "sunlight_absorbed_by_an_opaque_piece_percent": 66, "daylight_through_a_10_nm_film_percent": 65, "width_of_hyperbolic_range_eV": 0.0, "absorption_of_a_small_sphere_in_water_um2_per_um3": {"400 to 700 nm": 18, "700 to 1350 nm": 16}, "mean_interband_ε2_from_800_to_2500_nm": 12}, "ground_state": {"method": "r²SCAN+U", "program": "dft", "energy_above_hull_meV_per_atom": 40, "magnetic_order": "ferromagnetic"}, "notes_on_the_results": {"notes": ["The free electrons' plasma energy is 1.77 eV (1.9 across c and 1.5 along c). The plasmon is given for light polarised across c, where the crystal conducts best. That polarisation's ε₁ first rises through zero at 1.30 eV, but with an ε₂ of 6.6 that is too damped to count as a plasmon. The lowest zero that is sharp, or has little loss, is the plasmon at 4.28 eV. By axis, the lowest plasmons are: 4.28 eV (a zero at 1.30 eV is too damped) across c and 4.29 eV (a zero at 0.72 eV is too damped) along c.", "Up to 8 eV, the mean ε₂ of the transitions between bands has local peaks of 7.0 at 3.0 eV, 1.9 at 5.8 eV and 1.8 at 7.3 eV. For light polarised across c, the ε₂ of the transitions between bands is already over 1 at 0.3 eV, the lowest energy that is looked at, so no onset is given. It is over 1 at the plasmon, so no clear window, in which it would stay under 1, opens there.", "Between 0.5 and 5 eV, a small sphere of it in water absorbs with its most prominent peak at 3.91 eV, where its cross-section for each volume is 77 μm² per μm³ and ε is −0.89 + 3.3i. The sphere's plasmon needs ε₁ near −3.5 and a small ε₂.", "From 1.08 eV to 1.29 eV, ε₁ is negative for one polarisation and positive for another, and that is the widest of several such stretches. But to count as hyperbolic it has to be larger in size than ε₂ in both, and no such range is 0.05 eV wide. Within that stretch it comes nearest at 1.20 eV, where ε is −0.98 + 6.9i across c and 1.2 + 9.3i along c.", "The remaining notes are on the crystal's structure and ground state.", "The crystal comes out as a metal with its U, which suits insulators: a U favours moments, and an order of charges or orbitals that would open a gap can be missed."]}, "run_times": {"this_property": ["r²SCAN+U single point with independent-particle optics (15 atoms, 486 k-points, 150 bands, k·p interpolation between the k-points, spin-polarised): 71 s on 16 vCPUs (AMD EPYC)."]}}